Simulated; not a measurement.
{"formula": "K2CaNpSe4", "space_group": "P2/m", "property": "electric field gradients and quadrupole couplings", "method": {"name": "r²SCAN+rVV10", "program": "dft", "known_error": "In our tests on 74 crystals, none a known magnet or with a U, 83 quadrupole couplings lay typically 10% from the measured ones, but small ones can be far off, and in four salts with nearly degenerate d orbitals Fe's Mössbauer splittings were mostly 1.6 to 3 times too large."}, "notes": ["The gradients are for atoms at rest. Vzz is the tensor's principal value of largest size. A coupling is the size of eQVzz/h, for the isotope's tabulated quadrupole moment Q (Stone, IAEA, INDC(NDS)-0833, 2021). A site's number counts its element's sites in the structure's order.", "Spin–orbit coupling is left out, which can move the gradients at and beside Np. In our tests it moved some heavy elements' by next to nothing, and Bi's in Bi₂Se₃ by over half.", "The gradients are those of the magnetic state, whose order, uneven filling of the orbitals or slight distortion can give a site a gradient or an asymmetry that the structure's symmetry forbids. Where it makes a site's atoms differ, the largest is given. An NQR line leaves out the hyperfine field of that order, which would split it.", "The remaining notes are on the crystal's structure and ground state.", "A partly filled 5f shell has several states in r²SCAN, and a calculation can end in one that is up to 0.1 eV per atom above the lowest, with another gap and another ranking of the magnetic orders.", "The ground state's moments on neptunium are the spins alone, without the orbital moments that spin–orbit coupling brings. The real moments on neptunium, and their order, may be quite different, or they may vanish.", "r²SCAN puts the filled 5f levels of neptunium too high and the empty ones too low, so the real gap may be much wider than r²SCAN's.", "r²SCAN+rVV10 can choose the wrong magnetic order, or give one to a crystal that really has none."], "caution": "The crystal's structure or ground state is in some doubt; see the notes after the results.", "values": {"sites": {"K1": {"Vzz_1e21_V_per_m2": -1.13, "asymmetry": 0.18, "Vzz_axis": "at 48° to its shortest bond (to Se)", "isotope": "39K", "quadrupole_coupling_size_MHz": 1.65, "highest_NQR_line_MHz": 0.829}, "K2": {"Vzz_1e21_V_per_m2": -1.51, "asymmetry": 0.33, "Vzz_axis": "at 45° to its shortest bond (to Se)", "isotope": "39K", "quadrupole_coupling_size_MHz": 2.21, "highest_NQR_line_MHz": 1.12}, "Ca": {"Vzz_1e21_V_per_m2": 0.78, "asymmetry": 0.21, "isotope": "43Ca", "quadrupole_coupling_size_MHz": 0.767, "highest_NQR_line_MHz": 0.164}, "Np": {"Vzz_1e21_V_per_m2": null}, "Se1": {"Vzz_1e21_V_per_m2": 3.38, "asymmetry": 0.32}, "Se2": {"Vzz_1e21_V_per_m2": -3.78, "asymmetry": 0.41}}}, "structure": {"cell": {"a": 7.314, "b": 4.262, "c": 7.898, "beta": 107.84}, "sites": [["K", "1a", 0, 0, 0], ["K", "1e", 0.5, 0.5, 0], ["Ca", "1f", 0, 0.5, 0.5], ["Np", "1g", 0.5, 0, 0.5], ["Se", "2m", 0.251, 0, 0.7074], ["Se", "2n", 0.2737, 0.5, 0.2922]], "relaxed_in": "r²SCAN+rVV10", "starting_structure": "a calculated one from the Alexandria database"}, "ground_state": {"method": "r²SCAN+rVV10", "program": "dft", "energy_above_hull_meV_per_atom": 0, "magnetic_order": "ferromagnetic", "kind_of_order_is_decided_in_this_method": false}, "notes_on_the_results": {"notes": ["In 10²¹ V/m², Vzz comes out as +11.5 (asymmetry 0.56) at Np. That isn't given as a value, since the f shell may be partly filled, and this calculation can't be relied on for which of its orbitals are filled.", "The remaining notes are on the crystal's structure and ground state.", "The magnetic order is undecided, since the states that were compared may fill their orbitals differently."]}, "run_times": {"this_property": ["r²SCAN+rVV10 single point with electric field gradients, 2 runs (8 atoms, 168 k-points, spin-polarised): 37 s to 3.1 min each on 16 vCPUs (Intel Xeon)."]}}